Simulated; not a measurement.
{"formula": "Ca4Bi2O", "space_group": "I4/mmm", "property": "lattice thermal conductivity", "of": {"temperature_K": 600}, "method": {"name": "the phonons' Boltzmann equation with three-phonon, four-phonon and isotope scattering, and wave-like tunnelling between branches, on forces from r²SCAN+rVV10", "program": "The DFT code, phono3py 4.13 and FourPhonon 1.3, with our own scripts for the force constants", "known_error": "In our tests near 300 K, some in PBEsol, crystals that were too anharmonic for this method or had imaginary modes came out at 0.3 to 4 times the measured value."}, "notes": ["The crystal is taken as perfectly ordered, and any mixing of its elements on one kind of site, as in a solid solution, would usually lower the conductivity, and greatly if their masses differ widely.", "An element's sites are numbered in the order in which the structure lists them.", "Wavevectors q are in the reciprocal axes of the conventional cell.", "The vibrations are calculated without spin–orbit coupling, which can shift them with such heavy atoms.", "The remaining notes are on the crystal's structure and ground state.", "Without spin–orbit coupling, the gap in r²SCAN+rVV10 of a compound of Pb, Bi or Po can be far wider than the real one, as it is in PbTe and Bi₂Te₃.", "With spin–orbit coupling a gap in r²SCAN+rVV10 is usually too narrow, so it needn't be nearer the real one than the gap without."], "caution": "Some of these results are doubtful; see the notes after them.", "structure": {"cell": {"a": 4.714, "c": 16.432}, "sites": [["Ca", "4c", 0, 0.5, 0], ["Ca", "4e", 0, 0, 0.1632], ["Bi", "4e", 0, 0, 0.3594], ["O", "2a", 0, 0, 0]], "relaxed_in": "r²SCAN+rVV10", "starting_structure": "a calculated one from the Open Quantum Materials Database"}, "values": {"conductivity_W_per_m_K": null}, "ground_state": {"method": "r²SCAN+rVV10", "program": "dft", "energy_above_hull_meV_per_atom": 0, "magnetic_order": "none"}, "notes_on_the_results": {"notes": ["The conductivity isn't settled, since at 600 K the calculated widths of its phonons are on average 49.4% of their frequencies, counting none as over 100%, and we trust this perturbation theory only up to 8%. Without four-phonon scattering, whose calculated rates are unsure once they are so high, the mean width would be 23.5%. The fitted force constants give no imaginary phonon.", "The solution itself came to 0.57 W/(m K), as a mean over directions. That and the figures below may be far off, and count as no values. In our tests, crystals that were too anharmonic mostly came out at 0.4 to 0.9 times their measured conductivities, but CuI at 4 times. The force constants were fitted to the forces in 98 randomly displaced supercells, with Born charges found by perturbation theory with r²SCAN.", "By direction, the solution came to 0.63 W/(m K) in the plane of a and b, and 0.46 along c. These values by direction aren't settled, since the mesh of phonons is too coarse for them.", "The heat capacity is 1.56 MJ/(m³ K). In displacements as large as classical thermal motion's, the cubic forces are 22% of the harmonic ones. The strongest bonds set that figure, which says little of a loosely held atom. Over all the modes, most of which carry little heat, the phonons' widths are on average 49.4% of their frequencies, and would be 23.5% without four-phonon scattering. Four-phonon collisions make 32% of the scattering of those that carry the heat.", "Half of the heat is carried by phonons below 29 cm⁻¹, and nine tenths below 276, in a spectrum that reaches 409. Half is carried by free paths of over 12 nm, in modes that hold 0.25% of the heat capacity. Half is carried by phonons that are faster than 2.2 km/s, and half by those that live longer than 4.1 ps. These medians follow whichever modes still carry the heat, so more scattering can raise them.", "By frequency, in steps of 50 cm⁻¹ from zero, the shares of the heat are 55, 12, 3, 8, 9, 7 and 3%, with 3% above 350. By branch, counted from the lowest at each wavevector, the first 6 carry 16, 39, 6, 3, 3 and 0%, and the other 15 together 33%.", "These are the 8 modes with the largest shares of the heat on this mesh of 2,250 wavevectors, each with its number of equivalent wavevectors, its frequency, speed and lifetime, and their joint share: branch 2 at q = (0, 0, 1/5), ×2, 9 cm⁻¹, 2.1 km/s, 200 ps, 7.7%; branch 1 at q = (0, 0, 1/5), ×2, 9 cm⁻¹, 2.1 km/s, 200 ps, 7.7%; branch 2 at q = (1/15, 1/15, 1/5), ×8, 20 cm⁻¹, 2.4 km/s, 33 ps, 5.4%; branch 2 at q = (1/15, 0, 1/5), ×8, 16 cm⁻¹, 2.6 km/s, 24 ps, 5.0%; branch 2 at q = (1/15, 0, 0), ×4, 14 cm⁻¹, 2.8 km/s, 25 ps, 3.9%; branch 2 at q = (1/15, 1/15, 0), ×4, 18 cm⁻¹, 2.5 km/s, 35 ps, 3.6%; branch 2 at q = (2/15, 1/15, 1/5), ×16, 29 cm⁻¹, 2.4 km/s, 9.8 ps, 2.6%; branch 1 at q = (1/15, 0, 0), ×4, 11 cm⁻¹, 2.3 km/s, 19 ps, 2.0%. The modes nearest Γ also stand for the longer waves that the mesh misses, so their shares, and those of the lowest frequencies, depend on the mesh. The four-phonon rates are sampled at random, so the lifetime and share of a mode that is scattered mostly that way can be far off.", "It would be 126% higher without four-phonon scattering, the same with one isotope of each element, and 1% lower by relaxation times, which treat every collision as resisting the flow. The rise without four-phonon scattering is more than those collisions' share suggests, partly since it rests on modes with little other scattering, which are sampled coarsely. Tunnelling between modes gives 27% of it, or 0.16 W/(m K), which is left out of the shares of the heat above. Our own correction for the longest sound waves, which phono3py's mesh samples poorly, gives 10% of the conductivity. In grains of 100 nm, whose walls scatter every phonon, it is 0.45 W/(m K), or 79% as much. Of the heat in those grains, tunnelling aside, half is carried below 69 cm⁻¹ and nine tenths below 295, and the lowest three branches carry 46%. Tunnelling isn't calculated again for the mean values without four-phonon scattering, with one isotope of each element and in grains, but is held at 0.16 W/(m K).", "By the fitted force constants, the lowest optical mode at Γ is 62 cm⁻¹, moving the atoms mostly perpendicular to c, with 93% of its kinetic energy on Bi; and the lowest mode of the waves that double the cell, at q = (1/2, 0, 1/2), is 28 cm⁻¹, with 51% of its kinetic energy on Bi, 25% on O and 24% on Ca (22% on Ca2). Under 40 cm⁻¹ the fit can be off by tens of cm⁻¹, and can hide a weak instability.", "At 600 K its phonons are strongly damped. Heat then also shifts their frequencies, which is left out, and can change the value by a third or more.", "A separate calculation of its harmonic spectrum, by frozen waves, found no imaginary mode at its own wavevectors.", "The remaining notes are on the crystal's structure and ground state.", "The crystal's relaxation began in space group I4mm with 7 atoms in the primitive cell, and ended within 0.03 Å of the higher symmetry of space group I4/mmm."]}, "run_times": {"this_property": ["Drawing of randomly displaced supercells: 1 s on 4 vCPUs (Intel Xeon).", "r²SCAN+rVV10 single point, 60 runs: from 9 s (28 atoms, 12 k-points) to 32 s (35 atoms, 3×3×3 k-mesh) on 16 vCPUs (AMD EPYC), summing to 14 min.", "r²SCAN+rVV10 single point, 42 runs: from 17 s (21 atoms, 12 k-points) to 36 s (28 atoms, 2×2×2 k-mesh) on 4 vCPUs (AMD EPYC), summing to 18 min.", "r²SCAN DFPT permittivity and Born charges with their ground state (7 atoms, 147 k-points, 1,176-point k-mesh for the density and further k-points of its own for the field's response): 68 s on 16 vCPUs (AMD EPYC).", "phono3py and FourPhonon, phonon Boltzmann transport with three-phonon scattering and randomly sampled four-phonon processes, after a fit of force constants to given forces (7 atoms, 2,250 three-phonon q-points): 3.8 min on 16 vCPUs (Intel Xeon).", "Together these used 6.2 vCPU-hours."]}}